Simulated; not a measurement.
{"formula": "Sr3Pt2Ge4", "space_group": "C2/m", "property": "Bader charges", "method": {"name": "r²SCAN, with Bader's analysis of the density", "program": "our DFT code", "known_error": "In our tests on over 100 crystals, our DFT code's and VASP's mean charges of an element differed by 0.01 e in the median, and by about 0.3 e at most, in perchlorates, where our DFT code's match a calculation with all the electrons."}, "notes": ["Sites are numbered by element in the order of the structure's list, and are given only where an element's atoms differ by 0.05 e or more.", "A Bader charge is not an oxidation state: in a salt it's usually smaller, and in an alloy it also counts how the atoms share the space.", "Our own script averages the atoms' charges, and gives any maximum of the density on a bond between two like atoms of a non-metal or metalloid to those atoms.", "Electrons between the atoms, as in an electride, count as an atom's unless the density has a maximum there.", "The values leave out spin–orbit coupling."], "structure": {"cell": {"a": 12.066, "b": 4.153, "c": 8.895, "beta": 97.08}, "sites": [["Sr", "2a", 0, 0, 0], ["Sr", "4i", 0.3312, 0, 0.3367], ["Pt", "4i", 0.3907, 0, 0.7221], ["Ge", "4i", 0.0524, 0, 0.386], ["Ge", "4i", 0.2804, 0, 0.9356]], "relaxed_in": "r²SCAN", "starting_structure": "a calculated one from the Alexandria database"}, "values": {"mean_charges_e": {"Sr": 1.43, "Pt": -1.32, "Ge": -0.41}, "charges_of_unlike_sites_e": {"Ge1": -0.3, "Ge2": -0.53}, "mean_basin_volumes_Å3": {"Sr": 19.5, "Pt": 30.7, "Ge": 25.3}}, "ground_state": {"method": "r²SCAN", "program": "our DFT code", "energy_above_hull_meV_per_atom": 17, "magnetic_order": "none"}, "run_times": {"this_property": ["Our DFT code, r²SCAN single point with Bader charges (9 atoms, 432 k-points): 17 s on 16 vCPUs (AMD EPYC)."]}}